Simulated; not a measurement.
{"formula": "MoSe2", "space_group": "P6_3/mmc", "property": "point defect", "of": {"defect": "Se vacancy"}, "method": {"name": "DD-RSH-CAM supercell at one k-point, with the atoms relaxed from where r²SCAN+rVV10 left them after a search in PBEsol, and corrected for its size, with r²SCAN+rVV10's changes of energy in a larger supercell of 114 atoms", "program": "VASP 6.6.1, with our DFT code for the band gap and the permittivities, and pydefect 0.10.1 for the correction", "known_error": "Seven anion vacancies' levels were 0.2 eV from measured ones on average; those tests had no larger supercell and no relaxation in the hybrid."}, "notes": ["Charges from +2 to −2 were calculated, in a supercell of 54 atoms whose images lie 9.9 Å apart. There, at one mean-value k-point, away from Γ, VASP relaxed nine defect structures with PBEsol, and then, with r²SCAN+rVV10, the best at each charge that the defect held. A relaxation stops, often at its first step in the second functional, once it is predicted to gain under 4 meV more in the first or 8 meV in the second, and that gain is counted. One that runs out of steps may have up to 50 meV left. The size correction (after Kumagai and Oba) uses a static permittivity of 6.8 to 16.4 by axis."], "caution": "Some of these results are doubtful; see the notes after them.", "values": {"host_band_gap_eV": 1.38, "stable_charges": [0, -1], "transition_levels": [{"charges": "0/-1", "above_valence_band_eV": 0.76, "below_conduction_band_eV": 0.62}], "capture_of_a_carrier": {"charge_before": -1, "captures": "hole", "zero_phonon_line_eV": 0.76, "relaxation_energy_eV": 0.08, "mean_phonon_energy_meV": null, "huang_rhys_factor": null, "classical_barrier_to_nonradiative_capture_eV": null, "emission_peak_if_radiative_eV": 0.68, "emission_width_at_300_K_eV": 0.15}}, "structure": {"cell": {"a": 3.305, "c": 13.092}, "sites": [["Mo", "2c", "1/3", "2/3", 0.25], ["Se", "4f", "1/3", "2/3", 0.6234]], "relaxed_in": "r²SCAN+rVV10", "starting_structure": "a calculated one from the Materials Project"}, "ground_state": {"method": "r²SCAN+rVV10", "program": "our DFT code", "energy_above_hull_meV_per_atom": 0, "magnetic_order": "none"}, "notes_on_the_results": {"notes": ["VASP then relaxed the perfect cell and three of the defect's structures in DD-RSH-CAM, on the same lattice but without dispersion forces. The perfect cell's atoms moved by up to 0.03 Å, which gained 0.26 eV, and the defect's structures were given the same moves beforehand. The valence-band top is the perfect cell's highest level, moved by r²SCAN's step from its k-point to the true top. The gap of 1.38 eV is DD-RSH-CAM's by our DFT code on r²SCAN's structure, plus the 0.02 eV by which relaxing widened it at the cell's k-point. DD-RSH-CAM's share of exact exchange falls from 100% at short range to 8% at long range, which is the inverse of the crystal's electronic permittivity, and is half way between at 0.4 Å. Where a band edge is made of d levels whose shell isn't full, DD-RSH-CAM's gap can be far too wide: by 1 to 3 eV in the monoxides from MnO to NiO (Liu et al., 2020, J. Phys.: Condens. Matter 32, 015502). In our tests it is 0.7 eV too wide in TiO₂, whose shell is empty, and in LiCoO₂, whose cobalt has no moment, it is 6.5 eV where HSE06 gives 4.2.", "With r²SCAN+rVV10, VASP also relaxed the states that are stable or nearly so in a larger supercell, of 114 atoms whose images lie 14.4 Å apart, and corrected them likewise. That changed their energies by −0.12 eV at 0, −0.15 eV at −1 and −0.18 eV at −2. DD-RSH-CAM wasn't run in that cell, and its energies at those charges are given the same changes.", "As the Fermi level rises through the gap, the defect's charge goes from 0 to −1. (0/−1) lies 0.76 eV above the valence-band top and 0.62 eV below the conduction-band bottom. No positive state was found to be stable in the gap.", "Counting from the valence-band top, the study from r²SCAN+rVV10's energies, in HSE06's gap of 1.4 eV, has (0/−1) at 0.94 eV. That puts (0/−1) 0.45 eV below HSE06's conduction-band bottom.", "At a charge of 0, its 3 nearest Mo (at first 2.51 Å away) move about 0.05 Å inwards. At a charge of −1, with one unpaired electron and 79% of the atoms' spin on three Mo, its 3 nearest Mo (at first 2.51 Å away) move by under 0.05 Å on average.", "The defect's own relaxation in DD-RSH-CAM gained 0.00 eV at 0, 0.03 eV at −1 and 0.01 eV at −2.", "At a charge of −1 the defect can capture a hole from the valence-band top, which frees 0.76 eV. The atoms then move, by 1.4 amu^½ Å in mass-weighted distance, and give 0.08 eV to phonons, so the emission peaks at 0.68 eV. They relax too little within the cell for the phonons' energy to be told from noise, but by a classical estimate the band is 0.15 eV wide at half its height at 300 K. As it came, that energy is 22 meV, for a Huang–Rhys factor of 3.7, which is only for information. The two states' parabolas cross 1.4 eV up, which is the classical barrier to capture without light. Any error in DD-RSH-CAM's gap passes into these energies. With so little relaxation the barrier can't be told from noise either. This hybrid's light wasn't checked against measurement.", "The remaining notes are on the crystal's structure and ground state.", "At its size, the gap in r²SCAN+rVV10 is typically 20 to 40% too narrow, by our tests, and can be under half the real one."]}, "run_times": {"this_property": ["Our DFT code, r²SCAN DFPT permittivity and Born charges with their ground state (6 atoms, 300 k-points, 300-point k-mesh for the density and further k-points of its own for the field's response): 25 s on 16 vCPUs (Intel Xeon).", "Our DFT code, RPA@r²SCAN dielectric matrix at one q-point with its ground state (6 atoms, 9 k-points, 1,112 empty bands, 150 eV screening cutoff): 13 s on 16 vCPUs (Intel Xeon).", "Our DFT code, DD-RSH-CAM single point, 2 runs (6 atoms, 128 k-points): 33 to 66 s each on 16 vCPUs (Intel Xeon).", "Our DFT code, DD-RSH-CAM's screened stand-in single point with band energies (6 atoms, 128 k-points, bands at 3 k-points): 2.2 min on 16 vCPUs (Intel Xeon).", "Our DFT code, r²SCAN single point, 2 runs (6 atoms): 9 s (98 k-points) and 13 s (363 k-points) on 4 vCPUs (Intel Xeon).", "Our DFT code, r²SCAN single point with band energies, 3 runs (6 atoms): from 6 s (243 k-points, bands at 4 k-points) to 12 s (98 k-points, bands at 18 k-points) on 4 vCPUs, summing to 26 s.", "Our DFT code, HSE06 single point with band energies (6 atoms, 128 k-points, bands at 3 k-points): 28 s on 16 vCPUs (AMD EPYC).", "Our DFT code, r²SCAN DFPT Γ-point phonons, permittivity and Born charges with their ground state (6 atoms, 300 k-points, 300-point k-mesh for the density and further k-points of its own for the field's response): 25 s on 16 vCPUs (AMD EPYC).", "pydefect, finite-size charge corrections, 14 runs: 2 to 3 s each on 4 vCPUs, summing to 29 s.", "Its runs, timed or not, include those on the perfect crystal, and the semilocal search for the defect's structures."]}}